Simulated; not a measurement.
{"material": "I4/mmm WSi₂(001) on Pm-3m ThRh₃(100)", "family": "joints between two conductors", "design": {"substrate": "ThRh3", "film": "WSi2", "fit": 1}, "method": "One abrupt interface between two stoichiometric slabs in vacuum, at 0 K, with the film strained to the substrate. Indices are on the axes of each space group's standard setting. Each crystal was relaxed beforehand in r²SCAN+rVV10 in VASP. The learned potential PET-MAD ranked its faces and endings, and with D3 chose the arrangement, and but for magnetic metals and some other magnets set the film's thinning and inner displacements and each slab's far face, which DFT holds as they are. r²SCAN+rVV10 in our DFT code (PAW, 480 eV, dipole correction) relaxed up to 6 Å on each side of the interface, and the same atoms of each slab alone, for up to three pairs of endings. The values are those of the pair with the highest work of separation less the cost of its two cuts, which is the potential's less what the bare slabs gain in DFT.", "check_against_measurements": {"summary": "The works were compared with published values for 30 pairs. The 6 pairs of solid elements, whose values rest on estimated surface energies, were 0.27 J/m² off (root mean square), but the 24 of a metal on a carbide, nitride or boride, mostly measured as liquid drops and then raised by 28% (the median by which the solid metals' calculated surface energies exceed their liquids' measured surface tensions), were 1.3 J/m² too high on average, and their differences hardly beat predicting none (1.15 against 1.26 J/m²). The work functions of 41 faces, nearly all of elements, were 0.31 eV off, and 0.11 eV too low on average. Works between other compounds, and the distance, are unchecked. About a fifth of the library was added after this comparison: most of its magnets, ordered alloys and semimetals, every crystal of over 24 atoms, and those with Pr, Nd or a noble gas.", "properties": {"work of separation": {"bar": "missed, with an error in a change of 1.18 J/m², against a bar of 0.45 and 1.44 for predicting no change", "least_change_taken_as_resolved": "1.45 J/m²"}, "contact potential": {"bar": "missed, with an error in a change of 0.41 eV, against a bar of 0.30 and 0.82 for predicting no change", "least_change_taken_as_resolved": "0.45 eV"}}}, "warnings": ["Nothing tests how far the two crystals would react in time, or whether this interface could be grown. Other faces, endings or oxygen contents can give very different values."], "caution": "Some of these results are doubtful; see the notes after them.", "substrate": {"formula": "ThRh3", "space_group": "Pm-3m", "lattice_lengths_A": [4.095, 4.095, 4.095], "face": "(100)", "cells_in_the_ending": 1, "outer_planes_before_relaxing": "Rh₂, ThRh at 2.0 Å", "on_the_relaxed_bare_face": "each element's outermost atom lies at a depth of 0.0 Å for Rh and 1.8 Å for Th", "bare_work_function_eV": 4.91}, "film": {"formula": "WSi2", "space_group": "I4/mmm", "lattice_lengths_A": [3.204, 3.204, 7.795], "face": "(001)", "cells_in_the_ending": 1, "outer_planes_before_relaxing": "Si, W at 1.3 Å, Si at 2.6 Å", "on_the_relaxed_bare_face": "each element's outermost atom lies at a depth of 0.0 Å for Si and 1.2 Å for W", "note": "The lattice lengths are the unstrained crystal's, and the bare levels the strained film's.", "bare_work_function_eV": 4.62}, "fit": "8 cells of WSi₂(001) on 5 of ThRh₃(100), with [1-10] along [012], in 83.8 Å² and 132 atoms; the film is strained by +1.1% and +1.1% in the plane and −0.2% along its normal", "values": {"work_of_separation_J_per_m2": 5.5, "shortest_distance_across_A": 2.23, "contact_potential_eV": -0.29}, "standard_errors": {}, "definitions": {"work_of_separation_J_per_m2": "The energy to part the interface into two relaxed slabs, with the film still strained.", "shortest_distance_across_A": "The shortest distance between an atom of the substrate and one of the film.", "contact_potential_eV": "The film's work function less the substrate's, on the bare faces that join."}, "search": ["the learned potential PET-MAD, with D3's dispersion, relaxed 32 placings of 2 pairs of endings, and has a work of separation of 5.80 J/m² for this one", "ThRh₃ ends, before relaxing and in one cell of its face, in Rh₂, ThRh at 2.0 Å", "WSi₂ ends, before relaxing and in one cell of its face, in Si, W at 1.3 Å, Si at 2.6 Å"], "other_endings": [], "bonding": "shortest distance across 2.23 Å (Si–Rh, the film's atom first); contacts within 1.17 times their covalent radii and 0.7 Å of both atoms' shortest: Si–Rh 34.6 per nm² at 2.23–2.93 Å, W–Rh 2.4 per nm² at 2.95–2.97 Å", "structure": {"cell_A": [[4.095, 8.19, 0.0], [-8.19, 4.095, 0.0], [0.0, 0.0, 35.84]], "symbols": "Th Rh Rh Rh Th Rh Rh Rh Th Rh Rh Rh Th Rh Rh Rh Th Rh Rh Rh Th Rh Rh Rh Th Rh Rh Rh Th Rh Rh Rh Th Rh Rh Rh Th Rh Rh Rh Th Rh Rh Rh Th Rh Rh Rh Th Rh Rh Rh Th Rh Rh Rh Th Rh Rh Rh Si W Si Si W Si Si W Si Si W Si Si W Si Si W Si Si W Si Si W Si Si W Si Si W Si Si W Si Si W Si Si W Si Si W Si Si W Si Si W Si Si W Si Si W Si Si W Si Si W Si Si W Si Si W Si Si W Si Si W Si", "substrate_atoms": 60, "positions_from_the_learned_potential_A": [[-4.09, 4.09, 6.89], [-2.04, 6.14, 7.07], [-4.09, 6.14, 8.93], [-2.05, 4.09, 8.93], [-4.1, 4.1, 10.99], [-2.05, 6.14, 11.01], [-4.09, 6.14, 13.03], [-2.04, 4.11, 13.04], [-4.09, 4.11, 15.0], [-2.08, 6.11, 15.2], [-4.31, 6.25, 17.18], [-1.94, 3.72, 17.42], [-4.09, 8.19, 6.89], [-2.04, 10.23, 7.07], [-4.09, 10.24, 8.93], [-2.05, 8.19, 8.93], [-4.1, 8.19, 10.99], [-2.05, 10.24, 11.01], [-4.1, 10.24, 13.04], [-2.05, 8.18, 13.04], [-4.09, 8.22, 14.99], [-2.04, 10.22, 15.17], [-3.89, 9.92, 17.44], [-1.79, 8.17, 17.3], [-8.19, 4.09, 6.89], [-6.14, 6.14, 7.07], [0.0, 2.05, 8.93], [-6.14, 4.09, 8.93], [4.09, 8.19, 10.99], [-6.14, 6.14, 11.01], [-0.01, 2.06, 13.03], [-6.14, 4.09, 13.04], [-8.17, 4.09, 15.01], [-6.14, 6.14, 15.07], [0.3, 1.98, 17.32], [-6.23, 3.94, 17.33], [0.0, 4.09, 6.89], [2.05, 6.14, 7.07], [0.0, 6.14, 8.93], [-6.14, 8.19, 8.93], [-0.0, 4.1, 10.99], [2.05, 6.14, 11.01], [0.01, 6.13, 13.06], [2.04, 4.1, 13.04], [-0.01, 4.09, 15.08], [2.06, 6.2, 15.17], [-0.03, 6.07, 17.31], [2.01, 4.19, 17.17], [0.0, 8.19, 6.89], [-2.04, 2.04, 7.07], [-4.09, 2.05, 8.93], [2.05, 8.19, 8.93], [-0.0, 8.19, 10.99], [-2.05, 2.05, 11.01], [-4.1, 2.05, 13.03], [2.05, 8.19, 13.03], [-0.01, 8.17, 14.98], [-2.06, 2.06, 15.08], [-4.18, 2.19, 17.18], [1.92, 8.4, 17.17], [0.9, 5.95, 28.95], [-1.15, 6.98, 27.7], [0.9, 5.95, 26.44], [-1.15, 6.98, 25.15], [0.9, 5.95, 23.87], [-1.15, 6.96, 22.57], [0.86, 5.94, 21.15], [-1.17, 7.01, 20.04], [2.07, 6.29, 18.14], [-1.14, 1.86, 28.95], [-3.19, 2.88, 27.7], [-1.14, 1.86, 26.44], [-3.19, 2.88, 25.15], [-1.15, 1.86, 23.87], [-3.2, 2.89, 22.58], [-1.13, 1.88, 21.28], [-3.22, 2.84, 20.07], [-1.4, 1.86, 18.78], [-6.26, 6.97, 28.95], [-0.12, 3.9, 27.7], [-6.26, 6.98, 26.44], [-0.12, 3.9, 25.15], [-6.27, 6.98, 23.87], [-0.13, 3.92, 22.53], [-6.27, 7.01, 21.27], [-0.11, 3.89, 19.93], [-6.13, 6.73, 18.76], [-3.19, 8.0, 28.95], [-5.24, 9.02, 27.7], [-3.19, 8.0, 26.44], [-5.24, 9.02, 25.15], [-3.19, 8.0, 23.87], [-5.25, 9.04, 22.57], [-3.18, 8.04, 21.26], [-5.26, 9.01, 20.04], [-3.48, 7.96, 18.75], [-4.21, 11.07, 28.95], [1.93, 8.0, 27.7], [-4.22, 11.07, 26.44], [1.92, 8.0, 25.15], [-4.22, 11.07, 23.87], [1.93, 7.98, 22.58], [-4.17, 11.05, 21.18], [1.95, 8.0, 20.09], [3.94, 7.89, 18.28], [-5.24, 3.9, 28.95], [-7.29, 4.93, 27.7], [-5.24, 3.9, 26.44], [-7.29, 4.93, 25.15], [-5.24, 3.91, 23.87], [-7.28, 4.92, 22.59], [-5.26, 3.89, 21.17], [-7.28, 4.98, 20.08], [-4.18, 4.22, 18.29], [-2.17, 4.93, 28.95], [-4.22, 5.95, 27.7], [-2.17, 4.93, 26.44], [-4.22, 5.95, 25.15], [-2.17, 4.93, 23.87], [-4.21, 5.94, 22.59], [-2.13, 4.9, 21.18], [-4.19, 5.97, 20.11], [-2.19, 5.87, 18.08], [-0.12, 9.02, 28.95], [-2.17, 10.05, 27.7], [-0.12, 9.02, 26.44], [-2.17, 10.05, 25.15], [-0.12, 9.02, 23.87], [-2.17, 10.06, 22.53], [-0.14, 9.03, 21.26], [-2.15, 10.04, 19.89], [0.03, 8.76, 18.73]], "relaxed_positions_A": [[-4.09, 4.09, 6.89], [-2.04, 6.14, 7.07], [-4.09, 6.14, 8.93], [-2.05, 4.09, 8.93], [-4.1, 4.1, 10.99], [-2.05, 6.14, 11.01], [-4.09, 6.14, 13.04], [-2.04, 4.11, 13.04], [-4.09, 4.11, 15.02], [-2.07, 6.14, 15.17], [-4.32, 6.22, 17.19], [-1.91, 3.75, 17.42], [-4.09, 8.19, 6.89], [-2.04, 10.23, 7.07], [-4.09, 10.24, 8.93], [-2.05, 8.19, 8.93], [-4.1, 8.19, 10.99], [-2.05, 10.24, 11.01], [-4.09, 10.24, 13.04], [-2.05, 8.18, 13.04], [-4.08, 8.21, 15.01], [-2.02, 10.22, 15.16], [-3.85, 9.96, 17.44], [-1.79, 8.16, 17.31], [-8.19, 4.09, 6.89], [-6.14, 6.14, 7.07], [0.0, 2.05, 8.93], [-6.14, 4.09, 8.93], [4.09, 8.19, 10.99], [-6.14, 6.14, 11.01], [-0.01, 2.05, 13.05], [-6.15, 4.09, 13.03], [-8.16, 4.07, 15.04], [-6.14, 6.15, 15.05], [0.32, 1.99, 17.33], [-6.21, 3.95, 17.31], [0.0, 4.09, 6.89], [2.05, 6.14, 7.07], [0.0, 6.14, 8.93], [-6.14, 8.19, 8.93], [-0.0, 4.1, 10.99], [2.05, 6.14, 11.01], [-0.01, 6.12, 13.03], [2.03, 4.1, 13.04], [-0.02, 4.09, 15.09], [2.04, 6.15, 15.1], [-0.0, 6.1, 17.27], [2.07, 4.22, 17.16], [0.0, 8.19, 6.89], [-2.04, 2.04, 7.07], [-4.09, 2.05, 8.93], [2.05, 8.19, 8.93], [-0.0, 8.19, 10.99], [-2.05, 2.05, 11.01], [-4.1, 2.06, 13.03], [2.06, 8.19, 13.04], [-0.01, 8.16, 14.99], [-2.06, 2.03, 15.06], [-4.15, 2.17, 17.19], [1.95, 8.39, 17.17], [0.91, 5.95, 28.99], [-1.14, 6.98, 27.75], [0.9, 5.95, 26.49], [-1.14, 6.97, 25.19], [0.9, 5.95, 23.91], [-1.15, 6.96, 22.61], [0.85, 5.94, 21.2], [-1.18, 7.02, 20.06], [2.08, 6.28, 18.16], [-1.14, 1.86, 28.99], [-3.19, 2.88, 27.75], [-1.14, 1.86, 26.49], [-3.19, 2.88, 25.19], [-1.15, 1.86, 23.91], [-3.2, 2.9, 22.62], [-1.12, 1.87, 21.31], [-3.23, 2.82, 20.09], [-1.41, 1.88, 18.76], [-6.26, 6.97, 28.99], [-0.12, 3.9, 27.75], [-6.26, 6.97, 26.49], [-0.12, 3.9, 25.19], [-6.26, 6.98, 23.91], [-0.12, 3.92, 22.58], [-6.26, 7.01, 21.31], [-0.09, 3.88, 19.97], [-6.13, 6.72, 18.75], [-3.19, 8.0, 28.99], [-5.24, 9.02, 27.75], [-3.19, 8.0, 26.49], [-5.24, 9.02, 25.19], [-3.19, 8.0, 23.91], [-5.25, 9.04, 22.61], [-3.18, 8.03, 21.29], [-5.27, 9.0, 20.06], [-3.49, 7.97, 18.74], [-4.21, 11.07, 28.99], [1.93, 8.0, 27.75], [-4.21, 11.07, 26.49], [1.93, 8.0, 25.19], [-4.22, 11.07, 23.91], [1.93, 7.98, 22.63], [-4.18, 11.04, 21.22], [1.96, 8.02, 20.12], [3.97, 7.89, 18.32], [-5.24, 3.9, 28.99], [-7.29, 4.93, 27.75], [-5.24, 3.9, 26.49], [-7.29, 4.93, 25.19], [-5.24, 3.9, 23.91], [-7.29, 4.92, 22.63], [-5.28, 3.89, 21.23], [-7.29, 5.0, 20.11], [-4.16, 4.2, 18.31], [-2.17, 4.93, 28.99], [-4.22, 5.95, 27.75], [-2.17, 4.93, 26.49], [-4.22, 5.95, 25.19], [-2.17, 4.93, 23.91], [-4.21, 5.94, 22.63], [-2.15, 4.89, 21.22], [-4.2, 5.98, 20.13], [-2.17, 5.88, 18.08], [-0.12, 9.02, 28.99], [-2.17, 10.05, 27.75], [-0.12, 9.02, 26.49], [-2.17, 10.05, 25.19], [-0.12, 9.02, 23.91], [-2.16, 10.06, 22.58], [-0.13, 9.02, 21.29], [-2.12, 10.03, 19.89], [0.04, 8.72, 18.71]], "largest_force_eV_per_A": 0.034}, "notes_on_the_results": {"warnings": ["The joined cell has rearranged, moving an atom of Si in WSi₂ by 1.4 Å, and another search could end elsewhere.", "Alone, the slab of ThRh₃ has rearranged, moving an atom of Rh by 2.7 Å. Its bare levels are that slab's, and the work is measured against it."]}, "run_times": ["structure search with the learned potential PET-MAD and D3 (132 atoms): 308 s on 16 vCPUs (AMD EPYC).", "r²SCAN+rVV10 relaxation of a slab in our DFT code, 3 runs (60 to 132 atoms): 39 to 238 s each on 16 vCPUs (AMD EPYC).", "r²SCAN+rVV10 single point of a slab in our DFT code, 3 runs (60 to 132 atoms): 86 to 277 s each on 16 vCPUs (AMD EPYC, Intel Xeon)."]}